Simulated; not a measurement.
{"formula": "Cu2ZnSiSe3S", "space_group": "Cm", "property": "Bader charges", "method": {"name": "r²SCAN, with Bader's analysis of the density", "program": "our DFT code", "known_error": "In our tests on over 100 crystals, our DFT code's and VASP's mean charges of an element differed by 0.01 e in the median, and by about 0.3 e at most, in perchlorates, where our DFT code's match a calculation with all the electrons."}, "notes": ["A Bader charge is not an oxidation state: in a salt it's usually smaller, and in an alloy it also counts how the atoms share the space.", "Our own script averages the atoms' charges, and gives any maximum of the density on a bond between two like atoms of a non-metal or metalloid to those atoms.", "The remaining notes are on the crystal's structure and ground state.", "r²SCAN puts Cu's and Ag's filled d levels too high, so such a compound's gap is typically 0.6 to 1.1 eV too narrow, and can close."], "structure": {"cell": {"a": 7.674, "b": 7.729, "c": 6.656, "beta": 124.82}, "sites": [["Cu", "4b", 0, 0.235, 0], ["Zn", "2a", 0.4854, 0, 0.4802], ["Si", "2a", 0.9984, 0, 0.4817], ["Se", "2a", 0.6321, 0, 0.2303], ["Se", "4b", 0.1197, 0.2372, 0.736], ["S", "2a", 0.1079, 0, 0.2447]], "relaxed_in": "r²SCAN", "starting_structure": "a calculated one from the Open Quantum Materials Database"}, "values": {"mean_charges_e": {"Cu": 0.45, "Zn": 0.87, "Si": 2.22, "Se": -0.95, "S": -1.14}, "mean_basin_volumes_Å3": {"Cu": 14.6, "Zn": 14.3, "Si": 8.5, "Se": 28.4, "S": 24.9}}, "ground_state": {"method": "r²SCAN", "program": "our DFT code", "energy_above_hull_meV_per_atom": 10, "magnetic_order": "none"}, "run_times": {"this_property": ["Our DFT code, r²SCAN single point with Bader charges (8 atoms, 245 k-points): 36 s on 4 vCPUs (AMD EPYC)."]}}